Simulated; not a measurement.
{"formula": "Sc2Ni4Zn5", "space_group": "Fmmm", "property": "orbital make-up of the electronic states", "method": {"name": "r²SCAN, with Löwdin's projections of the states", "program": "our DFT code", "known_error": "In our tests on 61 crystals, our DFT code and VASP agreed within 0.05 eV on a centre and 1 point on a share nine times in ten, but another choice of orbitals often changes a share by 10 to 60% of itself, and typically moves a centre by 0.1 eV, or by 0.3 for an early metal's d and 0.7 for a metal's p."}, "notes": ["Our DFT code projects the states on free atoms' orbitals, made orthogonal by Löwdin's method, and our own script averages over energy, so counts and shares are approximate.", "A shell's centre is the mean energy of the middle 80% of its filled states, over all its element's atoms, and its marks are the means around their 10% and 90% points. Its count includes its share of the bonds, so a formally empty shell has one too.", "In our tests against measurement (in arXiv:1505.05245 and arXiv:2007.11150), r²SCAN put the d states of Zn and Cd 1.6 to 3.2 eV too high.", "Energies are from the Fermi level, and states are counted down to −12 eV, or −17 for Sc 3d and Zn 3d. A shell may have gaps between its marks, so its centre is a mean and needn't be a level. Weight in a distant band can pull a mark far out, and the centre too.", "Densities of states are of both spins, and are converged to about 5%, except beside narrow peaks and in dips. Those at the Fermi level are averaged over about 0.1 eV, so beside a steep edge they take in its tail.", "The rest of the states lies in shells that aren't named, such as most elements' outer s, or in no orbital, as between the atoms. Most metals' empty p shells aren't projected on, so their neighbours' counts and shares take in part of that weight.", "The d shell of Sc is wide enough to take in part of the neighbours' states, so its weight in the filled states and at the Fermi level can be too high."], "structure": {"cell": {"a": 4.953, "b": 8.251, "c": 15.792}, "sites": [["Sc", "8i", 0, 0, 0.3611], ["Ni", "16m", 0, 0.1627, 0.1273], ["Zn", "4a", 0, 0, 0], ["Zn", "8e", 0.25, 0.25, 0], ["Zn", "8f", 0.25, 0.25, 0.25]], "relaxed_in": "r²SCAN", "starting_structure": "a calculated one from the Alexandria database"}, "values": {"filled_shells": {"Sc 3d": {"electrons_per_atom": 2.0, "centre_eV": -1.86, "lower_mark_eV": -5.2, "upper_mark_eV": -0.2}, "Ni 3d": {"electrons_per_atom": 9.0, "centre_eV": -1.66, "lower_mark_eV": -2.8, "upper_mark_eV": -0.8}, "Zn 3d": {"electrons_per_atom": 10.0, "centre_eV": -7.47, "lower_mark_eV": -8.2, "upper_mark_eV": -6.9}}, "states_at_the_fermi_level_per_eV_per_atom": 0.59, "mean_states_per_eV_per_atom_in_ranges_from_the_fermi_level": {"−1.5 to 0 eV": 1.21, "−0.3 to 0 eV": 0.61, "0 to 0.3 eV": 0.56, "0 to 1.5 eV": 0.44}, "shares_at_the_fermi_level_percent": {"Sc 3d": 35, "Ni 3d": 26, "Zn 3d": 1, "the rest": 38}, "states_at_the_fermi_level_per_eV_per_atom_of_its_element": {"Sc 3d": 1.14, "Ni 3d": 0.43, "Zn 3d": 0.014}}, "ground_state": {"method": "r²SCAN", "program": "our DFT code", "energy_above_hull_meV_per_atom": 105, "magnetic_order": "none"}, "notes_on_the_results": {"notes": ["Within 1.5 eV of the Fermi level the density of states, per eV and atom and averaged over about 0.1 eV, is highest (2.14) at −1.25 eV. It stays above half of that from −2.43 to −0.98 eV, which reaches beyond those 1.5 eV. Within 1.5 eV of the Fermi level it is lowest (0.27) at +0.80 eV."]}, "run_times": {"this_property": ["Our DFT code, r²SCAN single point with density of states (11 atoms, 9×9×9 k-mesh, 16×16×16 k-mesh for the density of states): 93 s on 16 vCPUs (Intel Xeon)."]}}